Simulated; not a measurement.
{"formula": "SrPt2SnBi", "space_group": "P2_1/m", "property": "plasma frequency and Fermi velocity", "method": {"name": "r²SCAN+rVV10", "program": "The DFT code and BoltzTraP2 26.3.1", "known_error": "In our tests on 28 metals, its plasma frequencies missed the measured ones by 13% in the median and were mostly too high, most of all in the magnets Fe and FeSn, at 1.7 and 2.6 times the measured."}, "notes": ["BoltzTraP2 interpolated the bands from 4928 irreducible k-points. The sums over the Fermi surface are at 300 K, without spin–orbit coupling. The plasma frequency is Drude's, unscreened. All electrons are taken to have one mean free path λ, which isn't calculated. Correlations that make electrons heavier are left out."], "values": {"plasma_frequency_eV": 3.78, "rms_fermi_velocity_1e5_m_per_s": 5.35, "resistivity_times_mean_free_path_1e-16_ohm_m2": 20.3, "lowest_plasma_frequency_eV": 2.53, "highest_plasma_frequency_eV": 4.43, "resistivity_times_mean_free_path_along_best_axis_1e-16_ohm_m2": 14.5, "resistivity_times_mean_free_path_along_worst_axis_1e-16_ohm_m2": 44.8}, "structure": {"cell": {"a": 4.945, "b": 4.697, "c": 10.383, "beta": 93.79}, "sites": [["Sr", "2e", 0.238, 0.25, 0.2412], ["Pt", "2e", 0.2735, 0.25, 0.6434], ["Pt", "2e", 0.8259, 0.25, 0.0008], ["Sn", "2e", 0.3115, 0.25, 0.8957], ["Bi", "2e", 0.7541, 0.25, 0.5044]], "relaxed_in": "r²SCAN+rVV10", "starting_structure": "a calculated one from the Open Quantum Materials Database"}, "ground_state": {"method": "r²SCAN+rVV10", "program": "dft", "energy_above_hull_meV_per_atom": 18, "magnetic_order": "none"}, "notes_on_the_results": {"notes": ["The plasma frequency is 4.43 eV along b, 4.10 normal to the bc plane and 2.53 along c, with a root mean square of 3.78. On their own k-mesh, these sums have 0.46 states per eV and atom at the Fermi level.", "The resistivity times λ is 14.5 × 10⁻¹⁶ Ω m² along b, 17.7 normal to the bc plane and 44.8 along c, with a harmonic mean of 20.3."]}, "run_times": {"this_property": ["r²SCAN+rVV10 single point with band energies, 13 runs (10 atoms, 196 k-points): from 14 s (bands at 88 k-points) to 41 s (bands at 1,232 k-points) on 16 vCPUs (AMD EPYC), summing to 6.5 min.", "BoltzTraP2, band interpolation and Boltzmann transport, 4 runs (10 atoms, 6 bands): from 6 s (646 irreducible k-points) to 19 s (1,720 irreducible k-points) on 4 vCPUs (AMD EPYC), summing to 41 s.", "BoltzTraP2, band interpolation and Boltzmann transport (10 atoms, 6 bands, 4,928 irreducible k-points): 65 s on 32 vCPUs (AMD EPYC).", "Together these used 2.4 vCPU-hours."]}}